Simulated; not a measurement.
{"formula": "Sr5CaTe6", "space_group": "C2/m", "property": "electric field gradients and quadrupole couplings", "method": {"name": "r²SCAN+rVV10", "program": "dft", "known_error": "In our tests on 74 crystals, 83 quadrupole couplings of various elements lay typically 10% from the measured ones, and within 25% four times in five, though small ones can be far off."}, "notes": ["The gradients are for atoms at rest. Vzz is the tensor's principal value of largest size. A coupling is the size of eQVzz/h, for the isotope's tabulated quadrupole moment Q (Stone, IAEA, INDC(NDS)-0833, 2021). A site's number counts its element's sites in the structure's order.", "Spin–orbit coupling is left out, which can move the gradients at and beside Te. In our tests it moved some heavy elements' by next to nothing, and Bi's in Bi₂Se₃ by over half.", "The remaining notes are on the crystal's structure and ground state.", "The gap in r²SCAN+rVV10 is typically 20 to 30% too narrow, by our tests.", "With spin–orbit coupling a gap in r²SCAN+rVV10 is usually too narrow, so it needn't be nearer the real one than the gap without."], "values": {"sites": {"Sr1": {"Vzz_1e21_V_per_m2": 1.32, "asymmetry": 0.41, "isotope": "87Sr", "quadrupole_coupling_size_MHz": 9.72, "highest_NQR_line_MHz": 1.6}, "Sr2": {"Vzz_1e21_V_per_m2": -0.67, "asymmetry": 0.13, "isotope": "87Sr", "quadrupole_coupling_size_MHz": 4.95, "highest_NQR_line_MHz": 0.824}, "Sr3": {"Vzz_1e21_V_per_m2": 0.25, "asymmetry": 0.13, "isotope": "87Sr", "quadrupole_coupling_size_MHz": 1.85, "highest_NQR_line_MHz": 0.308}, "Ca": {"Vzz_1e21_V_per_m2": -0.045, "asymmetry": 0.48, "Vzz_axis": "at 18° to its shortest bond (to Te)", "isotope": "43Ca", "quadrupole_coupling_size_MHz": 0.044, "highest_NQR_line_MHz": 0.009}, "Te1": {"Vzz_1e21_V_per_m2": 2.8, "asymmetry": 0.41}, "Te2": {"Vzz_1e21_V_per_m2": 2.7, "asymmetry": 0.24}}}, "structure": {"cell": {"a": 8.102, "b": 14.033, "c": 8.101, "beta": 109.48}, "sites": [["Sr", "2a", 0, 0, 0], ["Sr", "4g", 0, 0.3318, 0], ["Sr", "4h", 0, 0.1662, 0.5], ["Ca", "2d", 0, 0.5, 0.5], ["Te", "4i", 0.2561, 0, 0.7462], ["Te", "8j", 0.2449, 0.3368, 0.7455]], "relaxed_in": "r²SCAN+rVV10", "starting_structure": "a calculated one from the Alexandria database"}, "ground_state": {"method": "r²SCAN+rVV10", "program": "dft", "energy_above_hull_meV_per_atom": 6, "magnetic_order": "none"}, "run_times": {"this_property": ["r²SCAN+rVV10 single point with electric field gradients (12 atoms, 96 k-points): 11 s on 16 vCPUs (AMD EPYC)."]}}